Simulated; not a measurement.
{"series": "Responses to fields and strains: GaN with 4 Ca on cation sites and 4 X on cation sites, in a cell of 48 formula units, as a film at 0% strain", "what_changes": "the element X", "about": "These values are gathered from the members' own records, and the series may have further members that aren't given here. A pair of members is compared in the methods that have both. The methods disagree on it if two put it in opposite orders, each by more than any stated margin, and it's otherwise too close to tell if one is within that margin. Signs are counted likewise. A percentage is null where the mean size is within the margin. Agreement between methods doesn't show that they're right.", "quantities": [{"quantity": "the wurtzite phase's static permittivity along c", "methods_and_checks": ["DFT, for one domain at 0 K, from structures that the learned potential PET-MAD proposed. Each functional has its own relaxations. Against measurements, the static permittivity of stress-free cells in r²SCAN+rVV10 had errors of +0 to +1% (2 values) in GaN."], "members": [{"member": "Ti", "r²SCAN+rVV10": 13.01, "r²SCAN": 13.14, "PBEsol": 13.94, "LDA": 13.39}, {"member": "Zr", "r²SCAN+rVV10": 12.61, "r²SCAN": 12.73, "PBEsol": 13.45, "LDA": 12.94}, {"member": "Hf", "r²SCAN+rVV10": 12.24, "r²SCAN": 12.35, "PBEsol": 13.05, "LDA": 12.56}, {"member": "Si", "r²SCAN+rVV10": 11.01, "r²SCAN": 11.1, "PBEsol": 11.7, "LDA": 11.25}], "agreement": {"margin": 0.05, "all methods": {"on_each_member's_sign": {"agree": 4, "disagree": 0}, "on_each_pair's_order": {"agree": 6, "disagree": 0}}, "r²SCAN against r²SCAN+rVV10": {"on_each_member's_sign": {"agree": 4, "disagree": 0}, "on_each_pair's_order": {"agree": 6, "disagree": 0}, "mean_difference": 0.113, "mean_absolute_difference_as_percent_of_the_mean_size": 0.9, "mean_absolute_difference_in_changes_between_members_as_percent_of_their_mean_size": 2.0}, "PBEsol against r²SCAN+rVV10": {"on_each_member's_sign": {"agree": 4, "disagree": 0}, "on_each_pair's_order": {"agree": 6, "disagree": 0}, "mean_difference": 0.817, "mean_absolute_difference_as_percent_of_the_mean_size": 6.7, "mean_absolute_difference_in_changes_between_members_as_percent_of_their_mean_size": 11.8}, "LDA against r²SCAN+rVV10": {"on_each_member's_sign": {"agree": 4, "disagree": 0}, "on_each_pair's_order": {"agree": 6, "disagree": 0}, "mean_difference": 0.318, "mean_absolute_difference_as_percent_of_the_mean_size": 2.6, "mean_absolute_difference_in_changes_between_members_as_percent_of_their_mean_size": 6.8}}}, {"quantity": "the wurtzite phase's e33, in C/m²", "methods_and_checks": ["DFT, for one domain at 0 K, from structures that the learned potential PET-MAD proposed. Each functional has its own relaxations. This quantity wasn't checked against measurements in GaN."], "members": [{"member": "Ti", "r²SCAN+rVV10": 1.14, "r²SCAN": 1.09, "PBEsol": 1.15, "LDA": 1.19}, {"member": "Zr", "r²SCAN+rVV10": 1.14, "r²SCAN": 1.07, "PBEsol": 1.12, "LDA": 1.2}, {"member": "Hf", "r²SCAN+rVV10": 1.13, "r²SCAN": 1.06, "PBEsol": 1.1, "LDA": 1.17}, {"member": "Si", "r²SCAN+rVV10": 0.8, "r²SCAN": 0.73, "PBEsol": 0.77, "LDA": 0.84}], "agreement": {"margin": 0.015, "all methods": {"on_each_member's_sign": {"agree": 4, "disagree": 0}, "on_each_pair's_order": {"agree": 3, "disagree": 0, "too_close_to_tell": 3}}, "r²SCAN against r²SCAN+rVV10": {"on_each_member's_sign": {"agree": 4, "disagree": 0}, "on_each_pair's_order": {"agree": 3, "disagree": 0, "too_close_to_tell": 3}, "mean_difference": -0.065, "mean_absolute_difference_as_percent_of_the_mean_size": 6.2, "mean_absolute_difference_in_changes_between_members_as_percent_of_their_mean_size": 5.8}, "PBEsol against r²SCAN+rVV10": {"on_each_member's_sign": {"agree": 4, "disagree": 0}, "on_each_pair's_order": {"agree": 3, "disagree": 0, "too_close_to_tell": 3}, "mean_difference": -0.0175, "mean_absolute_difference_as_percent_of_the_mean_size": 2.1, "mean_absolute_difference_in_changes_between_members_as_percent_of_their_mean_size": 12.6}, "LDA against r²SCAN+rVV10": {"on_each_member's_sign": {"agree": 4, "disagree": 0}, "on_each_pair's_order": {"agree": 3, "disagree": 0, "too_close_to_tell": 3}, "mean_difference": 0.0475, "mean_absolute_difference_as_percent_of_the_mean_size": 4.5, "mean_absolute_difference_in_changes_between_members_as_percent_of_their_mean_size": 6.8}}}, {"quantity": "the wurtzite phase's d33 with its plane clamped, in pm/V", "methods_and_checks": ["DFT, for one domain at 0 K, from structures that the learned potential PET-MAD proposed. Each functional has its own relaxations. This quantity wasn't checked against measurements in GaN."], "members": [{"member": "Ti", "r²SCAN+rVV10": 3.72, "r²SCAN": 3.6, "PBEsol": 3.99, "LDA": 3.87}, {"member": "Zr", "r²SCAN+rVV10": 3.83, "r²SCAN": 3.65, "PBEsol": 4.01, "LDA": 4.04}, {"member": "Hf", "r²SCAN+rVV10": 3.76, "r²SCAN": 3.56, "PBEsol": 3.9, "LDA": 3.9}, {"member": "Si", "r²SCAN+rVV10": 2.32, "r²SCAN": 2.16, "PBEsol": 2.39, "LDA": 2.44}], "agreement": {"margin": 0.05, "all methods": {"on_each_member's_sign": {"agree": 4, "disagree": 0}, "on_each_pair's_order": {"agree": 4, "disagree": 0, "too_close_to_tell": 2}}, "r²SCAN against r²SCAN+rVV10": {"on_each_member's_sign": {"agree": 4, "disagree": 0}, "on_each_pair's_order": {"agree": 4, "disagree": 0, "too_close_to_tell": 2}, "mean_difference": -0.165, "mean_absolute_difference_as_percent_of_the_mean_size": 4.8, "mean_absolute_difference_in_changes_between_members_as_percent_of_their_mean_size": 5.7}, "PBEsol against r²SCAN+rVV10": {"on_each_member's_sign": {"agree": 4, "disagree": 0}, "on_each_pair's_order": {"agree": 4, "disagree": 0, "too_close_to_tell": 2}, "mean_difference": 0.165, "mean_absolute_difference_as_percent_of_the_mean_size": 4.8, "mean_absolute_difference_in_changes_between_members_as_percent_of_their_mean_size": 14.0}, "LDA against r²SCAN+rVV10": {"on_each_member's_sign": {"agree": 4, "disagree": 0}, "on_each_pair's_order": {"agree": 5, "disagree": 0, "too_close_to_tell": 1}, "mean_difference": 0.155, "mean_absolute_difference_as_percent_of_the_mean_size": 4.5, "mean_absolute_difference_in_changes_between_members_as_percent_of_their_mean_size": 6.1}}}, {"quantity": "the wurtzite phase's thickness coupling kt², in %", "methods_and_checks": ["DFT, for one domain at 0 K, from structures that the learned potential PET-MAD proposed. Each functional has its own relaxations. This quantity wasn't checked against measurements in GaN."], "members": [{"member": "Ti", "r²SCAN+rVV10": 3.6, "r²SCAN": 3.3, "PBEsol": 3.6, "LDA": 3.8}, {"member": "Zr", "r²SCAN+rVV10": 3.8, "r²SCAN": 3.3, "PBEsol": 3.6, "LDA": 4.1}, {"member": "Hf", "r²SCAN+rVV10": 3.8, "r²SCAN": 3.3, "PBEsol": 3.6, "LDA": 4.0}, {"member": "Si", "r²SCAN+rVV10": 1.9, "r²SCAN": 1.6, "PBEsol": 1.8, "LDA": 2.0}], "agreement": {"margin": 0.15, "all methods": {"on_each_member's_sign": {"agree": 4, "disagree": 0}, "on_each_pair's_order": {"agree": 3, "disagree": 0, "too_close_to_tell": 3}}, "r²SCAN against r²SCAN+rVV10": {"on_each_member's_sign": {"agree": 4, "disagree": 0}, "on_each_pair's_order": {"agree": 3, "disagree": 0, "too_close_to_tell": 3}, "mean_difference": -0.4, "mean_absolute_difference_as_percent_of_the_mean_size": 12.2, "mean_absolute_difference_in_changes_between_members_as_percent_of_their_mean_size": 13.6}, "PBEsol against r²SCAN+rVV10": {"on_each_member's_sign": {"agree": 4, "disagree": 0}, "on_each_pair's_order": {"agree": 3, "disagree": 0, "too_close_to_tell": 3}, "mean_difference": -0.125, "mean_absolute_difference_as_percent_of_the_mean_size": 3.8, "mean_absolute_difference_in_changes_between_members_as_percent_of_their_mean_size": 11.9}, "LDA against r²SCAN+rVV10": {"on_each_member's_sign": {"agree": 4, "disagree": 0}, "on_each_pair's_order": {"agree": 5, "disagree": 0, "too_close_to_tell": 1}, "mean_difference": 0.2, "mean_absolute_difference_as_percent_of_the_mean_size": 6.1, "mean_absolute_difference_in_changes_between_members_as_percent_of_their_mean_size": 10.2}}}, {"quantity": "the wurtzite phase's C33, in GPa", "methods_and_checks": ["DFT, for one domain at 0 K, from structures that the learned potential PET-MAD proposed. Each functional has its own relaxations. Against measurements, the stiffness of stress-free cells in r²SCAN+rVV10 had errors of −2 to +5% (5 values) in GaN."], "members": [{"member": "Ti", "r²SCAN+rVV10": 307.0, "r²SCAN": 303.0, "PBEsol": 288.0, "LDA": 309.0}, {"member": "Zr", "r²SCAN+rVV10": 296.0, "r²SCAN": 294.0, "PBEsol": 280.0, "LDA": 297.0}, {"member": "Hf", "r²SCAN+rVV10": 299.0, "r²SCAN": 297.0, "PBEsol": 283.0, "LDA": 301.0}, {"member": "Si", "r²SCAN+rVV10": 343.0, "r²SCAN": 339.0, "PBEsol": 324.0, "LDA": 346.0}], "agreement": {"margin": 1.5, "all methods": {"on_each_member's_sign": {"agree": 4, "disagree": 0}, "on_each_pair's_order": {"agree": 6, "disagree": 0}}, "r²SCAN against r²SCAN+rVV10": {"on_each_member's_sign": {"agree": 4, "disagree": 0}, "on_each_pair's_order": {"agree": 6, "disagree": 0}, "mean_difference": -3.0, "mean_absolute_difference_as_percent_of_the_mean_size": 1.0, "mean_absolute_difference_in_changes_between_members_as_percent_of_their_mean_size": 5.4}, "PBEsol against r²SCAN+rVV10": {"on_each_member's_sign": {"agree": 4, "disagree": 0}, "on_each_pair's_order": {"agree": 6, "disagree": 0}, "mean_difference": -17.5, "mean_absolute_difference_as_percent_of_the_mean_size": 5.6, "mean_absolute_difference_in_changes_between_members_as_percent_of_their_mean_size": 8.1}, "LDA against r²SCAN+rVV10": {"on_each_member's_sign": {"agree": 4, "disagree": 0}, "on_each_pair's_order": {"agree": 6, "disagree": 0}, "mean_difference": 2.0, "mean_absolute_difference_as_percent_of_the_mean_size": 0.6, "mean_absolute_difference_in_changes_between_members_as_percent_of_their_mean_size": 4.0}}}]}